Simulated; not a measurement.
{"series": "On surfaces of HfF₄, HI hands one I to a metal atom, and leaves with one of the surface's halogen atoms", "what_changes": "the face or the site", "about": "These values are gathered from the members' own records, and the series may have further members that aren't given here. A pair of members is compared in the methods that have both. The methods disagree on it if two put it in opposite orders, each by more than any stated margin, and it's otherwise too close to tell if one is within that margin. Signs are counted likewise. A percentage is null where the mean size is within the margin. Agreement between methods doesn't show that they're right.", "quantities": [{"quantity": "the barrier from the lowest earlier minimum on the surface to the saddle, in eV", "methods_and_checks": ["A model of a step in thermal atomic layer etching. Materials and reagents are varied systematically, so this pair needn't be a known or workable etch. A star marks what is bound to the surface. Each gas is the one written molecule, though some would condense or form dimers, as those of Al and Ga do strongly. Plane-wave PAW DFT on slabs in the DFT code, with no zero-point terms. A learned potential proposed the structures, r²SCAN+rVV10 converged them, and any other method is a single point on those. This sort missed our check against the temperatures at which chlorosilanes begin to exchange Cl for F on fluoride powders, which tests only an order. Over 14 cases, the path's highest point over the free reagent in r²SCAN+rVV10 put 16 of 22 like pairs (73%) in the measured order, where the mark was 75% and chance gives 50%. No other reagent or sort of surface was tested. Si(CH₃)₄, which doesn't react, lay above SiCl₄ on 5 of the 5 fluorides that have both values, where the mark was 5 of 6. No single step's measured barrier was found. RPBE has no dispersion term, so can put a state that dispersion binds, as it does a large adsorbed molecule, far too high. The methods' agreement is therefore also counted without it. A search with twice the effort and another seed led DFT to a highest saddle or a product over 0.1 eV lower in 8 of 28 repeated cases (by up to 1.19 eV), and to another sort of outcome in 3. On bare oxides alone, it found a lower one in 4 of 7. "], "members": [{"member": "HfF₄(100)", "note": "F* + HI → I* + HF. H goes to a terminal F of the same Hf atom. In r²SCAN+rVV10 this path's own products lie 0.4 eV above the saddle. In r²SCAN+rVV10 another proposed path, which wasn't followed, has a saddle 0.2 eV lower. Its own record lists a doubt.", "r²SCAN+rVV10": 0.7, "HSE06-D3(BJ)": 0.72, "rev-vdW-DF2": 0.64, "RPBE": 0.45, "ωB97M-V": 0.85}, {"member": "amorphous HfF₄", "note": "F* + HI → I* + HF. H goes to a terminal F of the same Hf atom. In r²SCAN+rVV10 this path's own products lie 0.4 eV above the saddle. Its own record lists a doubt.", "r²SCAN+rVV10": 0.36, "HSE06-D3(BJ)": 0.39, "rev-vdW-DF2": 0.35, "RPBE": 0.34, "ωB97M-V": 0.5}], "agreement": {"margin": 0.03, "all methods but RPBE": {"on_each_member's_sign": {"agree": 2, "disagree": 0}, "on_each_pair's_order": {"agree": 1, "disagree": 0}}, "all methods": {"on_each_member's_sign": {"agree": 2, "disagree": 0}, "on_each_pair's_order": {"agree": 1, "disagree": 0}}, "HSE06-D3(BJ) against r²SCAN+rVV10": {"on_each_member's_sign": {"agree": 2, "disagree": 0}, "on_each_pair's_order": {"agree": 1, "disagree": 0}, "mean_difference": 0.025, "mean_absolute_difference_as_percent_of_the_mean_size": 4.7, "mean_absolute_difference_in_changes_between_members_as_percent_of_their_mean_size": 2.9}, "rev-vdW-DF2 against r²SCAN+rVV10": {"on_each_member's_sign": {"agree": 2, "disagree": 0}, "on_each_pair's_order": {"agree": 1, "disagree": 0}, "mean_difference": -0.035, "mean_absolute_difference_as_percent_of_the_mean_size": 6.6, "mean_absolute_difference_in_changes_between_members_as_percent_of_their_mean_size": 14.7}, "ωB97M-V against r²SCAN+rVV10": {"on_each_member's_sign": {"agree": 2, "disagree": 0}, "on_each_pair's_order": {"agree": 1, "disagree": 0}, "mean_difference": 0.145, "mean_absolute_difference_as_percent_of_the_mean_size": 27.4, "mean_absolute_difference_in_changes_between_members_as_percent_of_their_mean_size": 2.9}, "RPBE against r²SCAN+rVV10": {"on_each_member's_sign": {"agree": 2, "disagree": 0}, "on_each_pair's_order": {"agree": 1, "disagree": 0}, "mean_difference": -0.135, "mean_absolute_difference_as_percent_of_the_mean_size": 25.5, "mean_absolute_difference_in_changes_between_members_as_percent_of_their_mean_size": 67.6}}}, {"quantity": "the largest rise on the whole way from the reactants to the products, any desorption included, in eV", "methods_and_checks": ["A model of a step in thermal atomic layer etching. Materials and reagents are varied systematically, so this pair needn't be a known or workable etch. A star marks what is bound to the surface. Each gas is the one written molecule, though some would condense or form dimers, as those of Al and Ga do strongly. Plane-wave PAW DFT on slabs in the DFT code, with no zero-point terms. A learned potential proposed the structures, r²SCAN+rVV10 converged them, and any other method is a single point on those. This sort missed our check against the temperatures at which chlorosilanes begin to exchange Cl for F on fluoride powders, which tests only an order. Over 14 cases, the path's highest point over the free reagent in r²SCAN+rVV10 put 16 of 22 like pairs (73%) in the measured order, where the mark was 75% and chance gives 50%. No other reagent or sort of surface was tested. Si(CH₃)₄, which doesn't react, lay above SiCl₄ on 5 of the 5 fluorides that have both values, where the mark was 5 of 6. No single step's measured barrier was found. RPBE has no dispersion term, so can put a state that dispersion binds, as it does a large adsorbed molecule, far too high. The methods' agreement is therefore also counted without it. A search with twice the effort and another seed led DFT to a highest saddle or a product over 0.1 eV lower in 8 of 28 repeated cases (by up to 1.19 eV), and to another sort of outcome in 3. On bare oxides alone, it found a lower one in 4 of 7. "], "members": [{"member": "HfF₄(100)", "note": "F* + HI → I* + HF. H goes to a terminal F of the same Hf atom. In r²SCAN+rVV10 this path's own products lie 0.4 eV above the saddle. In r²SCAN+rVV10 another proposed path, which wasn't followed, has a saddle 0.2 eV lower. Its own record lists a doubt.", "r²SCAN+rVV10": 1.06, "HSE06-D3(BJ)": 0.84, "rev-vdW-DF2": 0.9, "RPBE": 0.68, "ωB97M-V": 1.04}, {"member": "amorphous HfF₄", "note": "F* + HI → I* + HF. H goes to a terminal F of the same Hf atom. In r²SCAN+rVV10 this path's own products lie 0.4 eV above the saddle. Its own record lists a doubt.", "r²SCAN+rVV10": 0.8, "HSE06-D3(BJ)": 0.63, "rev-vdW-DF2": 0.71, "RPBE": 0.58, "ωB97M-V": 0.76}], "agreement": {"margin": 0.03, "all methods but RPBE": {"on_each_member's_sign": {"agree": 2, "disagree": 0}, "on_each_pair's_order": {"agree": 1, "disagree": 0}}, "all methods": {"on_each_member's_sign": {"agree": 2, "disagree": 0}, "on_each_pair's_order": {"agree": 1, "disagree": 0}}, "HSE06-D3(BJ) against r²SCAN+rVV10": {"on_each_member's_sign": {"agree": 2, "disagree": 0}, "on_each_pair's_order": {"agree": 1, "disagree": 0}, "mean_difference": -0.195, "mean_absolute_difference_as_percent_of_the_mean_size": 21.0, "mean_absolute_difference_in_changes_between_members_as_percent_of_their_mean_size": 19.2}, "rev-vdW-DF2 against r²SCAN+rVV10": {"on_each_member's_sign": {"agree": 2, "disagree": 0}, "on_each_pair's_order": {"agree": 1, "disagree": 0}, "mean_difference": -0.125, "mean_absolute_difference_as_percent_of_the_mean_size": 13.4, "mean_absolute_difference_in_changes_between_members_as_percent_of_their_mean_size": 26.9}, "ωB97M-V against r²SCAN+rVV10": {"on_each_member's_sign": {"agree": 2, "disagree": 0}, "on_each_pair's_order": {"agree": 1, "disagree": 0}, "mean_difference": -0.03, "mean_absolute_difference_as_percent_of_the_mean_size": 3.2, "mean_absolute_difference_in_changes_between_members_as_percent_of_their_mean_size": 7.7}, "RPBE against r²SCAN+rVV10": {"on_each_member's_sign": {"agree": 2, "disagree": 0}, "on_each_pair's_order": {"agree": 1, "disagree": 0}, "mean_difference": -0.3, "mean_absolute_difference_as_percent_of_the_mean_size": 32.3, "mean_absolute_difference_in_changes_between_members_as_percent_of_their_mean_size": 61.5}}}, {"quantity": "the saddle's energy from the gas, in eV", "methods_and_checks": ["A model of a step in thermal atomic layer etching. Materials and reagents are varied systematically, so this pair needn't be a known or workable etch. A star marks what is bound to the surface. Each gas is the one written molecule, though some would condense or form dimers, as those of Al and Ga do strongly. Plane-wave PAW DFT on slabs in the DFT code, with no zero-point terms. A learned potential proposed the structures, r²SCAN+rVV10 converged them, and any other method is a single point on those. This sort missed our check against the temperatures at which chlorosilanes begin to exchange Cl for F on fluoride powders, which tests only an order. Over 14 cases, the path's highest point over the free reagent in r²SCAN+rVV10 put 16 of 22 like pairs (73%) in the measured order, where the mark was 75% and chance gives 50%. No other reagent or sort of surface was tested. Si(CH₃)₄, which doesn't react, lay above SiCl₄ on 5 of the 5 fluorides that have both values, where the mark was 5 of 6. No single step's measured barrier was found. RPBE has no dispersion term, so can put a state that dispersion binds, as it does a large adsorbed molecule, far too high. The methods' agreement is therefore also counted without it. A search with twice the effort and another seed led DFT to a highest saddle or a product over 0.1 eV lower in 8 of 28 repeated cases (by up to 1.19 eV), and to another sort of outcome in 3. On bare oxides alone, it found a lower one in 4 of 7. "], "members": [{"member": "HfF₄(100)", "note": "F* + HI → I* + HF. H goes to a terminal F of the same Hf atom. In r²SCAN+rVV10 this path's own products lie 0.4 eV above the saddle. In r²SCAN+rVV10 another proposed path, which wasn't followed, has a saddle 0.2 eV lower. Its own record lists a doubt.", "r²SCAN+rVV10": 0.03, "HSE06-D3(BJ)": 0.09, "rev-vdW-DF2": 0.16, "RPBE": 0.68, "ωB97M-V": 0.19}, {"member": "amorphous HfF₄", "note": "F* + HI → I* + HF. H goes to a terminal F of the same Hf atom. In r²SCAN+rVV10 this path's own products lie 0.4 eV above the saddle. Its own record lists a doubt.", "r²SCAN+rVV10": -0.13, "HSE06-D3(BJ)": -0.09, "rev-vdW-DF2": 0.0, "RPBE": 0.56, "ωB97M-V": 0.04}], "agreement": {"margin": 0.03, "all methods but RPBE": {"on_each_member's_sign": {"agree": 0, "disagree": 1, "too_close_to_tell": 1}, "on_each_pair's_order": {"agree": 1, "disagree": 0}}, "all methods": {"on_each_member's_sign": {"agree": 0, "disagree": 1, "too_close_to_tell": 1}, "on_each_pair's_order": {"agree": 1, "disagree": 0}}, "HSE06-D3(BJ) against r²SCAN+rVV10": {"on_each_member's_sign": {"agree": 1, "disagree": 0, "too_close_to_tell": 1}, "on_each_pair's_order": {"agree": 1, "disagree": 0}, "mean_difference": 0.05, "mean_absolute_difference_as_percent_of_the_mean_size": 62.5, "mean_absolute_difference_in_changes_between_members_as_percent_of_their_mean_size": 12.5}, "rev-vdW-DF2 against r²SCAN+rVV10": {"on_each_member's_sign": {"agree": 0, "disagree": 0, "too_close_to_tell": 2}, "on_each_pair's_order": {"agree": 1, "disagree": 0}, "mean_difference": 0.13, "mean_absolute_difference_as_percent_of_the_mean_size": 162.5, "mean_absolute_difference_in_changes_between_members_as_percent_of_their_mean_size": 0.0}, "ωB97M-V against r²SCAN+rVV10": {"on_each_member's_sign": {"agree": 0, "disagree": 1, "too_close_to_tell": 1}, "on_each_pair's_order": {"agree": 1, "disagree": 0}, "mean_difference": 0.165, "mean_absolute_difference_as_percent_of_the_mean_size": 206.2, "mean_absolute_difference_in_changes_between_members_as_percent_of_their_mean_size": 6.3}, "RPBE against r²SCAN+rVV10": {"on_each_member's_sign": {"agree": 0, "disagree": 1, "too_close_to_tell": 1}, "on_each_pair's_order": {"agree": 1, "disagree": 0}, "mean_difference": 0.67, "mean_absolute_difference_as_percent_of_the_mean_size": 837.5, "mean_absolute_difference_in_changes_between_members_as_percent_of_their_mean_size": 25.0}}}, {"quantity": "the adsorption energy, in eV", "methods_and_checks": ["A model of a step in thermal atomic layer etching. Materials and reagents are varied systematically, so this pair needn't be a known or workable etch. A star marks what is bound to the surface. Each gas is the one written molecule, though some would condense or form dimers, as those of Al and Ga do strongly. Plane-wave PAW DFT on slabs in the DFT code, with no zero-point terms. A learned potential proposed the structures, r²SCAN+rVV10 converged them, and any other method is a single point on those. This sort missed our check against the temperatures at which chlorosilanes begin to exchange Cl for F on fluoride powders, which tests only an order. Over 14 cases, the path's highest point over the free reagent in r²SCAN+rVV10 put 16 of 22 like pairs (73%) in the measured order, where the mark was 75% and chance gives 50%. No other reagent or sort of surface was tested. Si(CH₃)₄, which doesn't react, lay above SiCl₄ on 5 of the 5 fluorides that have both values, where the mark was 5 of 6. No single step's measured barrier was found. RPBE has no dispersion term, so can put a state that dispersion binds, as it does a large adsorbed molecule, far too high. The methods' agreement is therefore also counted without it. A search with twice the effort and another seed led DFT to a highest saddle or a product over 0.1 eV lower in 8 of 28 repeated cases (by up to 1.19 eV), and to another sort of outcome in 3. On bare oxides alone, it found a lower one in 4 of 7. "], "members": [{"member": "HfF₄(100)", "note": "F* + HI → I* + HF. Its own record lists a doubt.", "r²SCAN+rVV10": -0.67, "HSE06-D3(BJ)": -0.62, "rev-vdW-DF2": -0.48, "RPBE": 0.23, "ωB97M-V": -0.66}, {"member": "amorphous HfF₄", "note": "F* + HI → I* + HF. Its own record lists a doubt.", "r²SCAN+rVV10": -0.49, "HSE06-D3(BJ)": -0.48, "rev-vdW-DF2": -0.34, "RPBE": 0.23, "ωB97M-V": -0.46}], "agreement": {"margin": 0.03, "all methods but RPBE": {"on_each_member's_sign": {"agree": 2, "disagree": 0}, "on_each_pair's_order": {"agree": 1, "disagree": 0}}, "all methods": {"on_each_member's_sign": {"agree": 0, "disagree": 2}, "on_each_pair's_order": {"agree": 0, "disagree": 0, "too_close_to_tell": 1}}, "HSE06-D3(BJ) against r²SCAN+rVV10": {"on_each_member's_sign": {"agree": 2, "disagree": 0}, "on_each_pair's_order": {"agree": 1, "disagree": 0}, "mean_difference": 0.03, "mean_absolute_difference_as_percent_of_the_mean_size": 5.2, "mean_absolute_difference_in_changes_between_members_as_percent_of_their_mean_size": 22.2}, "rev-vdW-DF2 against r²SCAN+rVV10": {"on_each_member's_sign": {"agree": 2, "disagree": 0}, "on_each_pair's_order": {"agree": 1, "disagree": 0}, "mean_difference": 0.17, "mean_absolute_difference_as_percent_of_the_mean_size": 29.3, "mean_absolute_difference_in_changes_between_members_as_percent_of_their_mean_size": 22.2}, "ωB97M-V against r²SCAN+rVV10": {"on_each_member's_sign": {"agree": 2, "disagree": 0}, "on_each_pair's_order": {"agree": 1, "disagree": 0}, "mean_difference": 0.02, "mean_absolute_difference_as_percent_of_the_mean_size": 3.4, "mean_absolute_difference_in_changes_between_members_as_percent_of_their_mean_size": 11.1}, "RPBE against r²SCAN+rVV10": {"on_each_member's_sign": {"agree": 0, "disagree": 2}, "on_each_pair's_order": {"agree": 0, "disagree": 0, "too_close_to_tell": 1}, "mean_difference": 0.81, "mean_absolute_difference_as_percent_of_the_mean_size": 139.7, "mean_absolute_difference_in_changes_between_members_as_percent_of_their_mean_size": 100.0}}}, {"quantity": "the reaction energy, in eV", "methods_and_checks": ["A model of a step in thermal atomic layer etching. Materials and reagents are varied systematically, so this pair needn't be a known or workable etch. A star marks what is bound to the surface. Each gas is the one written molecule, though some would condense or form dimers, as those of Al and Ga do strongly. Plane-wave PAW DFT on slabs in the DFT code, with no zero-point terms. A learned potential proposed the structures, r²SCAN+rVV10 converged them, and any other method is a single point on those. This sort missed our check against the temperatures at which chlorosilanes begin to exchange Cl for F on fluoride powders, which tests only an order. Over 14 cases, the path's highest point over the free reagent in r²SCAN+rVV10 put 16 of 22 like pairs (73%) in the measured order, where the mark was 75% and chance gives 50%. No other reagent or sort of surface was tested. Si(CH₃)₄, which doesn't react, lay above SiCl₄ on 5 of the 5 fluorides that have both values, where the mark was 5 of 6. No single step's measured barrier was found. RPBE has no dispersion term, so can put a state that dispersion binds, as it does a large adsorbed molecule, far too high. The methods' agreement is therefore also counted without it. A search with twice the effort and another seed led DFT to a highest saddle or a product over 0.1 eV lower in 8 of 28 repeated cases (by up to 1.19 eV), and to another sort of outcome in 3. On bare oxides alone, it found a lower one in 4 of 7. "], "members": [{"member": "HfF₄(100)", "note": "F* + HI → I* + HF. Its own record lists a doubt.", "r²SCAN+rVV10": 0.39, "HSE06-D3(BJ)": 0.22, "rev-vdW-DF2": 0.42, "RPBE": 0.6, "ωB97M-V": 0.38}, {"member": "amorphous HfF₄", "note": "F* + HI → I* + HF. Its own record lists a doubt.", "r²SCAN+rVV10": 0.3, "HSE06-D3(BJ)": 0.15, "rev-vdW-DF2": 0.37, "RPBE": 0.58, "ωB97M-V": 0.3}], "agreement": {"margin": 0.03, "all methods but RPBE": {"on_each_member's_sign": {"agree": 2, "disagree": 0}, "on_each_pair's_order": {"agree": 1, "disagree": 0}}, "all methods": {"on_each_member's_sign": {"agree": 2, "disagree": 0}, "on_each_pair's_order": {"agree": 0, "disagree": 0, "too_close_to_tell": 1}}, "HSE06-D3(BJ) against r²SCAN+rVV10": {"on_each_member's_sign": {"agree": 2, "disagree": 0}, "on_each_pair's_order": {"agree": 1, "disagree": 0}, "mean_difference": -0.16, "mean_absolute_difference_as_percent_of_the_mean_size": 46.4, "mean_absolute_difference_in_changes_between_members_as_percent_of_their_mean_size": 22.2}, "rev-vdW-DF2 against r²SCAN+rVV10": {"on_each_member's_sign": {"agree": 2, "disagree": 0}, "on_each_pair's_order": {"agree": 1, "disagree": 0}, "mean_difference": 0.05, "mean_absolute_difference_as_percent_of_the_mean_size": 14.5, "mean_absolute_difference_in_changes_between_members_as_percent_of_their_mean_size": 44.4}, "ωB97M-V against r²SCAN+rVV10": {"on_each_member's_sign": {"agree": 2, "disagree": 0}, "on_each_pair's_order": {"agree": 1, "disagree": 0}, "mean_difference": -0.005, "mean_absolute_difference_as_percent_of_the_mean_size": 1.4, "mean_absolute_difference_in_changes_between_members_as_percent_of_their_mean_size": 11.1}, "RPBE against r²SCAN+rVV10": {"on_each_member's_sign": {"agree": 2, "disagree": 0}, "on_each_pair's_order": {"agree": 0, "disagree": 0, "too_close_to_tell": 1}, "mean_difference": 0.245, "mean_absolute_difference_as_percent_of_the_mean_size": 71.0, "mean_absolute_difference_in_changes_between_members_as_percent_of_their_mean_size": 77.8}}}]}